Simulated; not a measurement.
{"material": "amorphous SiO₂/largely crystalline HfO₂ with an oxide layer of 75% Al and 25% Ho", "family": "dipole layers between amorphous silica and largely crystalline hafnia", "design": {"dopant": "Al", "codopant": "Ho", "share": 25}, "added_cations_1e14_per_cm2": {"Al": 5.44, "Ho": 1.81}, "method": "Learned potentials made this structure. NEP89 quenched the two films, and PET-MAD relaxed them, and then, with every mass set to 25 u, melted the middle of the stack at 5000 K, held it at 3200 K for 4.5 ps, cooled it to 1400 K in 9 ps and then to 100 K, and relaxed it. r²SCAN in our DFT code at 500 eV (PAW, Γ point, dipole correction) then relaxed it for up to 12 steps, towards 0.12 eV/Å. Atoms tagged 0 stayed where the potentials put them, and those tagged 2 moved as one body. The undoped stacks' and crystalline oxides' values were calculated beforehand in our DFT code, with the same PAW files. A threshold shift is the vacuum step of a blank, which is the same stack with a layer of HfO₂, less this stack's. The learned potential is poor for open 4f shells, so it melted Y in place of Ho, and only the DFT relaxation tells the two apart. There Ho is trivalent, with its 4f electrons held in the core, so their levels are left out of the gap.", "check_against_measurements": "This method missed its check: for six elements, differences between mean shifts were 0.32 V off, where 0.25 was allowed and predicting no change gives 0.44. That supports a large change's direction, and not its size. The other quantities are unchecked. Measured with Al alone, in other stacks: +40 mV for each 10¹⁴/cm² (Suarez-Segovia et al., IEEE Electron Device Letters), and +0.12 V for 0.56 nm of its oxide (Zheng et al., IEEE Transactions on Electron Devices, 2022). No measured shift was compared for Ho.", "limits": "There is no silicon channel, gate metal or fixed charge, and the layer was put at the interface by hand. The potentials have no explicit long-range electrostatics. PET-MAD's energies favour large dipoles more than r²SCAN's do, so it probably exaggerates differences between layers. The slab's free faces can set its gap. The melt's height is fixed by an assumed volume for each oxide, which the added thickness mostly repeats.", "note": "This is one small glass. Its step scatters from glass to glass by 0.6 to 1.2 V, depending on the layer, so only the mean of many is a prediction. A state's shares are as our DFT code divides it among the atoms, and another division would give other shares.", "caution": "Some of these results are doubtful; see the notes after them.", "zero_of_the_shifts": "The blank only adds HfO₂ to HfO₂, which should shift nothing, yet its vacuum step lies 0.26 ± 0.05 V from that of the stack with no layer, for an unknown cause. So the zero of these shifts is unsure by about that much, and those from the blank were mostly more negative than the measured ones.", "threshold_shift_of_all_cells_V": {"mean": 0.084, "standard_error": 0.072, "cells": 127, "mean_from_the_stack_with_no_layer": 0.348}, "r2SCAN": {"vacuum_step_hafnia_less_silica_eV": -1.424, "slab_gap_eV": 4.254, "highest_filled_state_shares": {"O": 0.96, "Si": 0.0, "Hf": 0.04, "Al": 0.0, "Ho": 0.0}, "lowest_empty_state_shares": {"O": 0.44, "Si": 0.01, "Hf": 0.52, "Al": 0.01, "Ho": 0.02}, "threshold_shift_V": -0.236, "largest_force_left_eV_per_angstrom": 0.057, "dopants": {"Al": {"effective_coordination_number": 4.28, "oxygen_bond_angstrom": 1.783, "share_of_its_oxygens_on_Si": 0.22, "share_of_its_oxygens_on_Hf": 0.83}, "Ho": {"effective_coordination_number": 4.06, "oxygen_bond_angstrom": 2.188, "share_of_its_oxygens_on_Si": 0.67, "share_of_its_oxygens_on_Hf": 0.56}}, "Si_O_Si_bridges": 41, "oxygens_on_one_Si": 14, "O_O_bonds": 0}, "structure_from_the_learned_potentials": {"cell_angstrom": [10.5, 10.5, 29.0], "elements": "O O O O O O Si O O O O Si O Si O O O O O O Si Si O O O Si O O Si Si O O Si O O O Si Si O O O Si O Si O Si O O O O O Si Si Si O O Si Si O Si O Si O Si O O O Si O O O Si O Hf Hf O O Hf O Hf Hf O O Hf O O Hf O O O O O Hf Hf Hf O O O O O O Hf O Hf O O O Hf O Hf O Hf Hf Hf O O Hf O O O O O O Hf O O O O O O O O Hf O O O Hf Hf O O Hf Hf O O O Al O O O Al O Al Ho O O O Al O Ho O O Al Al O", "tags": "01110010100100101010101110010100001011001011010001100111001001001101110112221122112222222111111122212222122211122111112121111222112112212122211111111111111111111111", "positions_angstrom": [[5.513, 0.102, 5.681], [9.774, 0.643, 10.045], [10.195, 6.348, 12.387], [4.486, 4.814, 10.759], [1.048, 9.253, 6.444], [4.401, 6.578, 8.569], [4.333, 3.51, 9.824], [0.268, 1.223, 5.64], [5.598, 10.45, 12.66], [9.171, 1.807, 7.626], [7.974, 6.078, 5.512], [7.541, 10.159, 16.62], [6.774, 4.021, 6.49], [9.333, 6.546, 8.253], [8.216, 0.288, 12.154], [2.059, 8.61, 8.758], [9.527, 8.732, 11.272], [5.366, 3.629, 8.572], [9.584, 6.618, 9.84], [2.837, 3.448, 9.131], [5.061, 7.707, 9.509], [8.251, 4.642, 6.29], [1.403, 7.715, 11.058], [6.335, 5.332, 12.614], [6.516, 2.227, 12.428], [6.03, 10.327, 8.695], [4.247, 4.987, 6.527], [6.47, 0.329, 10.189], [10.263, 1.562, 8.778], [2.398, 8.731, 10.288], [8.074, 7.434, 7.699], [4.642, 2.486, 6.272], [9.298, 1.867, 6.006], [9.106, 3.44, 5.568], [0.289, 0.165, 12.503], [2.879, 0.58, 6.18], [6.715, 0.721, 11.765], [0.207, 4.766, 12.396], [4.71, 0.629, 8.154], [7.489, 8.835, 5.585], [7.363, 1.068, 17.42], [4.408, 0.924, 6.564], [8.42, 5.173, 15.219], [1.695, 0.784, 11.874], [7.22, 0.104, 7.641], [3.742, 7.352, 13.866], [5.75, 8.758, 8.458], [9.016, 5.047, 7.679], [2.831, 7.26, 6.624], [1.603, 2.233, 11.25], [2.139, 10.236, 10.761], [1.318, 0.357, 6.56], [1.547, 7.996, 7.351], [1.511, 3.41, 10.121], [3.994, 6.732, 12.406], [1.176, 4.698, 11.037], [7.268, 7.373, 6.265], [4.265, 6.544, 6.947], [5.973, 6.979, 10.616], [5.257, 3.793, 6.959], [1.049, 0.831, 8.097], [5.232, 5.93, 11.662], [5.643, 7.14, 6.305], [7.098, 10.354, 6.029], [4.387, 2.248, 10.839], [3.976, 8.508, 10.409], [0.276, 7.023, 7.633], [9.56, 10.325, 11.428], [4.48, 7.165, 19.421], [0.22, 3.032, 9.242], [8.124, 0.929, 5.368], [10.314, 7.319, 11.111], [3.238, 7.462, 17.089], [0.504, 1.879, 23.202], [0.505, 7.134, 23.2], [5.757, 3.032, 23.623], [3.972, 4.669, 18.13], [4.053, 0.867, 19.48], [9.258, 8.284, 23.624], [9.255, 9.719, 22.096], [0.603, 1.108, 19.526], [0.871, 7.924, 19.03], [2.249, 8.282, 23.626], [7.504, 7.135, 23.205], [7.504, 0.63, 21.615], [4.004, 0.63, 21.613], [2.254, 4.468, 22.103], [5.755, 8.283, 23.632], [9.255, 5.841, 23.573], [5.546, 4.536, 19.948], [5.9, 1.829, 19.6], [4.165, 9.878, 18.042], [4.621, 5.908, 16.508], [2.209, 9.137, 17.911], [7.533, 0.472, 19.461], [1.083, 5.46, 17.554], [7.508, 3.356, 21.808], [4.004, 5.881, 21.618], [0.507, 5.873, 21.62], [0.315, 2.897, 18.265], [0.506, 3.347, 21.811], [4.004, 7.132, 23.204], [5.752, 0.592, 23.57], [2.253, 9.717, 22.095], [2.32, 10.112, 19.861], [0.504, 8.597, 21.802], [2.257, 5.84, 23.574], [5.756, 4.472, 22.099], [0.826, 8.215, 16.445], [5.479, 8.426, 18.462], [9.404, 3.844, 12.324], [5.754, 9.72, 22.101], [9.258, 4.47, 22.102], [9.662, 8.733, 17.983], [6.415, 9.716, 15.573], [9.53, 4.697, 19.966], [4.415, 2.02, 12.831], [9.224, 9.749, 19.839], [2.252, 3.029, 23.631], [5.989, 4.438, 16.489], [4.005, 3.355, 21.814], [7.44, 9.206, 18.058], [4.246, 2.06, 17.61], [0.461, 6.017, 19.428], [5.797, 9.801, 19.984], [9.253, 0.589, 23.568], [4.005, 8.603, 21.815], [0.504, 0.623, 21.617], [9.17, 6.751, 18.032], [9.087, 1.81, 19.709], [7.503, 5.882, 21.62], [0.535, 10.384, 17.998], [7.814, 5.595, 16.942], [9.255, 3.031, 23.628], [5.753, 5.841, 23.573], [6.254, 6.952, 17.233], [7.505, 1.886, 23.198], [2.16, 3.67, 17.788], [7.504, 8.604, 21.814], [2.253, 0.587, 23.567], [4.003, 1.882, 23.199], [5.757, 3.397, 18.3], [7.817, 3.881, 18.07], [2.513, 10.416, 16.202], [2.287, 2.696, 15.94], [2.406, 3.948, 14.614], [2.183, 7.264, 14.44], [9.037, 9.699, 16.242], [2.665, 0.811, 13.15], [9.236, 3.351, 18.922], [3.793, 3.615, 13.642], [3.506, 1.388, 16.124], [1.614, 9.446, 14.573], [1.038, 4.431, 13.728], [3.873, 8.982, 14.047], [4.884, 6.69, 14.765], [4.026, 5.535, 19.807], [2.233, 4.982, 19.906], [7.68, 4.055, 13.476], [2.413, 2.142, 19.346], [4.652, 1.17, 14.818], [1.789, 6.666, 16.236], [5.24, 10.066, 14.35], [2.774, 5.167, 15.834]]}, "structure_after_r2SCAN": {"cell_angstrom": [10.5, 10.5, 29.0], "elements": "O O O O O O Si O O O O Si O Si O O O O O O Si Si O O O Si O O Si Si O O Si O O O Si Si O O O Si O Si O Si O O O O O Si Si Si O O Si Si O Si O Si O Si O O O Si O O O Si O Hf Hf O O Hf O Hf Hf O O Hf O O Hf O O O O O Hf Hf Hf O O O O O O Hf O Hf O O O Hf O Hf O Hf Hf Hf O O Hf O O O O O O Hf O O O O O O O O Hf O O O Hf Hf O O Hf Hf O O O Al O O O Al O Al Ho O O O Al O Ho O O Al Al O", "tags": "01110010100100101010101110010100001011001011010001100111001001001101110112221122112222222111111122212222122211122111112121111222112112212122211111111111111111111111", "positions_angstrom": [[5.513, 0.102, 5.681], [9.802, 0.61, 10.025], [10.258, 6.345, 12.388], [4.571, 4.737, 10.763], [1.048, 9.253, 6.444], [4.401, 6.578, 8.569], [4.34, 3.466, 9.809], [0.268, 1.223, 5.64], [5.73, 10.387, 12.58], [9.171, 1.807, 7.626], [7.974, 6.078, 5.512], [7.811, 10.072, 16.439], [6.774, 4.021, 6.49], [9.333, 6.546, 8.253], [8.314, 0.312, 12.164], [2.059, 8.61, 8.758], [9.522, 8.716, 11.278], [5.366, 3.629, 8.572], [9.608, 6.615, 9.841], [2.837, 3.448, 9.131], [5.08, 7.696, 9.502], [8.251, 4.642, 6.29], [1.417, 7.782, 11.082], [6.488, 5.32, 12.543], [6.596, 2.211, 12.36], [6.03, 10.327, 8.695], [4.247, 4.987, 6.527], [6.555, 0.329, 10.153], [10.263, 1.562, 8.778], [2.432, 8.752, 10.275], [8.074, 7.434, 7.699], [4.642, 2.486, 6.272], [9.298, 1.867, 6.006], [9.106, 3.44, 5.568], [0.378, 0.122, 12.463], [2.879, 0.58, 6.18], [6.824, 0.707, 11.717], [0.289, 4.774, 12.392], [4.71, 0.629, 8.154], [7.489, 8.835, 5.585], [7.652, 0.986, 17.238], [4.408, 0.924, 6.564], [8.656, 5.129, 15.071], [1.763, 0.785, 11.85], [7.22, 0.104, 7.641], [3.904, 7.327, 13.769], [5.75, 8.758, 8.458], [9.016, 5.047, 7.679], [2.831, 7.26, 6.624], [1.631, 2.251, 11.273], [2.224, 10.28, 10.705], [1.318, 0.357, 6.56], [1.547, 7.996, 7.351], [1.52, 3.411, 10.122], [4.109, 6.668, 12.331], [1.223, 4.723, 11.012], [7.268, 7.373, 6.265], [4.265, 6.544, 6.947], [6.039, 6.944, 10.549], [5.257, 3.793, 6.959], [1.049, 0.831, 8.097], [5.351, 5.872, 11.599], [5.643, 7.14, 6.305], [7.098, 10.354, 6.029], [4.411, 2.166, 10.77], [4.003, 8.493, 10.414], [0.276, 7.023, 7.633], [9.627, 10.305, 11.417], [4.772, 7.068, 19.229], [0.213, 3.024, 9.271], [8.124, 0.929, 5.368], [10.339, 7.32, 11.111], [3.469, 7.369, 16.957], [0.811, 1.772, 23.029], [0.812, 7.026, 23.027], [6.064, 2.925, 23.45], [4.266, 4.583, 17.966], [4.339, 0.777, 19.319], [9.565, 8.176, 23.452], [9.562, 9.612, 21.923], [0.87, 1.017, 19.371], [1.134, 7.837, 18.892], [2.556, 8.174, 23.453], [7.811, 7.028, 23.032], [7.811, 0.522, 21.442], [4.31, 0.522, 21.44], [2.561, 4.361, 21.93], [6.062, 8.176, 23.459], [9.562, 5.734, 23.4], [5.843, 4.433, 19.774], [6.185, 1.73, 19.412], [4.452, 9.785, 17.887], [4.88, 5.84, 16.349], [2.488, 9.035, 17.785], [7.827, 0.387, 19.29], [1.355, 5.373, 17.418], [7.815, 3.248, 21.636], [4.311, 5.774, 21.445], [0.814, 5.765, 21.447], [0.595, 2.806, 18.124], [0.813, 3.239, 21.638], [4.311, 7.024, 23.031], [6.058, 0.484, 23.397], [2.56, 9.609, 21.922], [2.618, 10.01, 19.705], [0.811, 8.489, 21.629], [2.564, 5.732, 23.402], [6.063, 4.365, 21.926], [1.065, 8.14, 16.329], [5.776, 8.349, 18.301], [9.503, 3.824, 12.315], [6.061, 9.613, 21.928], [9.565, 4.363, 21.929], [9.938, 8.648, 17.798], [6.63, 9.632, 15.446], [9.814, 4.598, 19.794], [4.513, 1.947, 12.75], [9.509, 9.662, 19.676], [2.559, 2.921, 23.458], [6.248, 4.361, 16.295], [4.312, 3.247, 21.641], [7.742, 9.127, 17.882], [4.482, 1.984, 17.463], [0.733, 5.941, 19.278], [6.108, 9.698, 19.817], [9.56, 0.482, 23.396], [4.312, 8.496, 21.642], [0.811, 0.515, 21.444], [9.443, 6.668, 17.881], [9.363, 1.729, 19.549], [7.81, 5.775, 21.448], [0.8, 10.296, 17.856], [8.078, 5.523, 16.797], [9.562, 2.924, 23.455], [6.06, 5.734, 23.4], [6.531, 6.87, 17.07], [7.812, 1.778, 23.025], [2.438, 3.587, 17.685], [7.81, 8.496, 21.641], [2.56, 0.479, 23.394], [4.31, 1.774, 23.026], [6.04, 3.306, 18.116], [8.093, 3.789, 17.898], [2.734, 10.339, 16.093], [2.496, 2.636, 15.822], [2.564, 3.899, 14.507], [2.356, 7.217, 14.343], [9.3, 9.608, 16.037], [2.748, 0.775, 13.117], [9.512, 3.26, 18.748], [3.931, 3.561, 13.522], [3.695, 1.32, 16.002], [1.784, 9.382, 14.493], [1.166, 4.425, 13.693], [4.005, 8.958, 13.94], [5.094, 6.733, 14.653], [4.33, 5.439, 19.635], [2.534, 4.88, 19.735], [7.77, 4.004, 13.422], [2.689, 2.038, 19.216], [4.849, 1.107, 14.72], [2.025, 6.584, 16.106], [5.411, 9.993, 14.262], [3.035, 5.111, 15.683]]}, "notes_on_the_results": {"known_limit": "Where our DFT code holds a lanthanide's 4f shell in the core, it uses pslibrary's PAW files with an added f projector. That projector was set by agreement with VASP, so a repeat in VASP isn't wholly independent. "}, "run_times": ["melt and quench of 2 cells with the learned potential PET-MAD, 64 runs (164 atoms): 3,241 to 6,886 s each on 4 vCPUs (AMD EPYC, Intel Xeon).", "r²SCAN relaxation in our DFT code, 128 runs (164 atoms): 120 to 968 s each on 16 vCPUs (AMD EPYC, Intel Xeon).", "HSE06 single point in our DFT code, 4 runs (164 atoms): 566 to 756 s each on 16 vCPUs (AMD EPYC, Intel Xeon)."]}